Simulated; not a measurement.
{"formula": "TiV2Rh5", "space_group": "Pbam", "property": "Bader charges", "method": {"name": "r²SCAN, with Bader's analysis of the density", "program": "our DFT code", "known_error": "In our tests on over 100 crystals, our DFT code's and VASP's mean charges of an element differed by 0.01 e in the median, and by about 0.3 e at most, in perchlorates, where our DFT code's match a calculation with all the electrons."}, "notes": ["Sites are numbered by element in the order of the structure's list, and are given only where an element's atoms differ by 0.05 e or more.", "A Bader charge is not an oxidation state: in a salt it's usually smaller, and in an alloy it also counts how the atoms share the space.", "Our own script averages the atoms' charges, and gives any maximum of the density on a bond between two like atoms of a non-metal or metalloid to those atoms.", "Electrons between the atoms, as in an electride, count as an atom's unless the density has a maximum there.", "The remaining notes are on the crystal's structure and ground state.", "r²SCAN can give a metal moments that are too large, or that the real one lacks, and can choose the wrong order."], "values": {"mean_charges_e": {"Ti": 1.52, "V": 1.21, "Rh": -0.79}, "charges_of_unlike_sites_e": {"Rh1": -0.76, "Rh2": -0.71, "Rh3": -0.88}, "mean_basin_volumes_Å3": {"Ti": 8.7, "V": 9.6, "Rh": 16.7}}, "structure": {"cell": {"a": 5.336, "b": 10.431, "c": 4.006}, "sites": [["Ti", "2a", 0, 0, 0], ["V", "4h", 0.1716, 0.355, 0.5], ["Rh", "2c", 0, 0.5, 0], ["Rh", "4g", 0.0815, 0.7612, 0], ["Rh", "4h", 0.1973, 0.1077, 0.5]], "relaxed_in": "r²SCAN", "starting_structure": "a calculated one from the Alexandria database"}, "ground_state": {"method": "r²SCAN", "program": "our DFT code", "energy_above_hull_meV_per_atom": 60, "magnetic_order": "antiferromagnetic"}, "run_times": {"this_property": ["Our DFT code, r²SCAN single point with Bader charges (32 atoms, 210 k-points, spin-polarised): 3.0 min on 16 vCPUs (Intel Xeon)."]}}